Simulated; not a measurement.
{"formula": "BaI2", "space_group": "Pnma", "property": "relaxed structure and ground state", "method": {"name": "BLYP", "program": "dft", "in_general": "The crystal is relaxed with density functional theory in a plane-wave PAW code, using BLYP, a GGA functional, with spin. DFT starts from a learned potential's guess (PET-MAD or PET-OMat) where that lies near the starting structure, and from the starting structure too where the guess goes far. A few collinear magnetic orders are tried wherever a moment survives, and the relaxation keeps the starting symmetry unless such an order lowers it. All this is at 0 K, for perfectly ordered crystals, without zero-point energy, spin–orbit coupling, a Hubbard U or long-range dispersion forces.", "caveats": ["Spin–orbit coupling, which is left out, may narrow this gap. In our tests on 207 iodides, pooled over methods from PBE and r²SCAN to hybrids and G₀W₀, it took 0.2 eV off the gap in the median, and up to 0.5."]}, "structure": {"cell": {"a": 9.131, "b": 5.682, "c": 11.467}, "sites": [["Ba", "4c", 0.2385, 0.25, 0.0885], ["I", "4c", -0.0048, 0.25, 0.8483], ["I", "4c", 0.1364, 0.25, 0.4065]], "relaxed_in": "BLYP", "starting_structure": "a measured one from the Crystallography Open Database", "before_relaxation": {"space_group": "Pnma", "cell": {"a": 8.922, "b": 5.304, "c": 10.695}, "sites": [["Ba", "4c", 0.2366, 0.25, 0.1215], ["I", "4c", 0.029, 0.25, 0.8387], ["I", "4c", 0.1393, 0.25, 0.4265]]}}, "values": {"volume_Å3_per_atom": 49.58, "density_g_per_cm3": 4.37, "formation_energy_eV_per_atom": -1.872, "band_gap_eV": 3.75, "least_direct_gap_eV": 3.75, "magnetic_order": "none"}, "measured": ["Measured at an unlisted temperature: a = 8.922 Å, b = 5.304 Å and c = 10.695 Å (Brackett et al., Journal of Physical Chemistry 67, 2132, 1963; COD 1527184). The relaxed volume is 17.6% larger. In the measured cell, the relaxed fractional coordinates put the farthest atom 0.35 Å from its measured place."], "notes_on_the_results": {"notes": ["Relaxed BaI₂: space group Pnma, 12 atoms in the primitive cell, 49.58 Å³ per atom, 4.37 g/cm³", "Neighbours: Ba has 7 I at 3.54 to 3.76 Å. I1 has 3 Ba (1 at 3.54 and 2 at 3.63 Å). I2 has 4 Ba (1 at 3.63, 2 at 3.71 and 1 at 3.76 Å).", "Formation energy: −1.872 eV per atom, from bcc Ba (space group Im-3m) and solid I₂ (space group Cmce).", "Magnetism: no moments survive from a start with parallel spins.", "Band gap (BLYP): 3.75 eV, direct, at Γ. The valence bands are as high at a point near k = (0.17, 0, 0), to within 0.01 eV. Spin–orbit coupling, which is left out, may narrow this gap. In our tests on 207 iodides, pooled over methods from PBE and r²SCAN to hybrids and G₀W₀, it took 0.2 eV off the gap in the median, and up to 0.5. Here k is in the reciprocal axes of the conventional cell."]}, "run_times": {"this_calculation": ["BLYP single point (12 atoms, 24 k-points, spin-polarised): 15 s on 4 vCPUs (AMD EPYC).", "BLYP relaxation, 2 runs (12 atoms): 9 s (16 k-points, 2 steps) and 22 s (24 k-points, 8 steps) on 4 vCPUs (AMD EPYC).", "BLYP relaxation (12 atoms, 72 k-points, 2 steps): 8 s on 16 vCPUs (AMD EPYC).", "BLYP single point with band energies, 2 runs (12 atoms, 16 k-points): 10 s (bands at 12 k-points) and 21 s (bands at 42 k-points) on 4 vCPUs (AMD EPYC).", "Together these used 7.3 vCPU-minutes."]}}